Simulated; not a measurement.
{"formula": "Rb3Sc3TiS8", "space_group": "R-3m", "property": "effective masses", "method": {"name": "r²SCAN+rVV10 without spin–orbit coupling or phonons, as the bare bands' conductivity masses, averaged over each edge's carriers at 300 K", "program": "The DFT code and BoltzTraP2 26.3.1", "known_error": "In our tests against HSE06 with spin–orbit coupling, r²SCAN's mean masses were 8% off for the electrons of 12 semiconductors and 13% off for the holes of nine, which were mostly too light."}, "notes": ["A carrier's mass is the harmonic mean over directions.", "The distance to the next band is the least at one k-point, among the states within 0.1 eV of the edge.", "Spin–orbit coupling splits a degenerate valence top, and can make the holes' density-of-states mass lighter.", "The remaining notes are on the crystal's structure and ground state.", "The gap in r²SCAN+rVV10 is typically 20 to 30% too narrow, by our tests."], "structure": {"cell": {"a": 7.441, "c": 23.119}, "sites": [["Rb", "9d", 0.5, 0, 0.5], ["Sc", "9e", 0.5, 0, 0], ["Ti", "3a", 0, 0, 0], ["S", "6c", 0, 0, 0.2721], ["S", "18h", 0.1599, 0.8401, 0.0596]], "relaxed_in": "r²SCAN+rVV10", "starting_structure": "a calculated one from the Alexandria database"}, "values": {"electron_mass_mₑ": 1.6, "electron_masses_by_direction_mₑ": {"in the ab plane": 1.3, "along c": 2.7}, "electron_density_of_states_mass_mₑ": 1.4, "effective_density_of_conduction_states_at_300_K_per_cm3": 4.3e+19, "conduction_bottom_at": "Γ", "distance_to_the_next_conduction_band_eV": 0.06, "hole_mass_mₑ": 0.68, "hole_masses_by_direction_mₑ": {"in the ab plane": 0.46, "along c": 14}, "hole_density_of_states_mass_mₑ": 1.8, "effective_density_of_valence_states_at_300_K_per_cm3": 6.2e+19, "valence_top_at": "Γ", "distance_to_the_next_valence_band_eV": 0.0}, "ground_state": {"method": "r²SCAN+rVV10", "program": "dft", "energy_above_hull_meV_per_atom": 19, "magnetic_order": "none"}, "notes_on_the_results": {"notes": ["Two bands meet at the valence top, to within 5 meV."]}, "run_times": {"this_property": ["r²SCAN+rVV10 single point with band energies, 6 runs (15 atoms, 25 k-points): from 10 s (bands at 87 k-points) to 30 s (bands at 320 k-points) on 16 vCPUs (Intel Xeon), summing to 1.7 min.", "BoltzTraP2, band interpolation and Boltzmann transport (15 atoms, 5 bands, 389 irreducible k-points): 16 s on 4 vCPUs (AMD EPYC).", "Together these used 29 vCPU-minutes."]}}